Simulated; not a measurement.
{"formula": "C13H15N3O2", "space_group": "P-1", "property": "effective masses", "method": {"name": "r²SCAN+rVV10 without spin–orbit coupling or phonons, as the bare bands' conductivity masses, averaged over each edge's carriers at 300 K", "program": "The DFT code and BoltzTraP2 26.3.1"}, "notes": ["A carrier's mass is the harmonic mean over directions.", "The distance to the next band is the least at one k-point, among the states within 0.1 eV of the edge.", "A density-of-states mass gives the effective density of states at 300 K, and can lie under the conductivity mass where a band isn't parabolic.", "Values are capped at 50 mₑ. A heavier mass is only rough, and the interpolation's noise can make it far too light.", "Coordinates of k are in the reciprocal axes of the conventional cell.", "The remaining notes are on the crystal's structure and ground state.", "In a crystal of molecules, the gap in r²SCAN+rVV10 was typically 35 to 45% narrower than by G₀W₀ in our tests."], "structure": {"cell": {"a": 7.051, "b": 8.324, "c": 10.501, "alpha": 98.31, "beta": 108.84, "gamma": 97.32}, "sites": [["C", "2i", 0.104, 0.0207, 0.1792], ["C", "2i", 0.1736, 0.492, 0.7818], ["C", "2i", 0.1718, 0.4204, 0.8926], ["C", "2i", 0.189, 0.2019, 0.233], ["C", "2i", 0.2589, 0.7964, 0.4955], ["C", "2i", 0.2631, 0.667, 0.5649], ["C", "2i", 0.2637, 0.5111, 0.0267], ["C", "2i", 0.267, 0.1106, 0.5708], ["C", "2i", 0.2715, 0.6562, 0.8047], ["C", "2i", 0.271, 0.938, 0.5918], ["C", "2i", 0.2679, 0.4394, 0.1475], ["C", "2i", 0.3568, 0.676, 0.0481], ["C", "2i", 0.3619, 0.7482, 0.9386], ["H", "2i", 0.0534, 0.9997, 0.8903], ["H", "2i", 0.0957, 0.4227, 0.6781], ["H", "2i", 0.0964, 0.2934, 0.8752], ["H", "2i", 0.098, 0.2605, 0.286], ["H", "2i", 0.1046, 0.9625, 0.266], ["H", "2i", 0.1246, 0.1188, 0.492], ["H", "2i", 0.1956, 0.9621, 0.1268], ["H", "2i", 0.2544, 0.7868, 0.3911], ["H", "2i", 0.2793, 0.1906, 0.6661], ["H", "2i", 0.2891, 0.4854, 0.4315], ["H", "2i", 0.3468, 0.224, 0.303], ["H", "2i", 0.3482, 0.4494, 0.5919], ["H", "2i", 0.3924, 0.157, 0.5382], ["H", "2i", 0.428, 0.7466, 0.1519], ["H", "2i", 0.4358, 0.875, 0.9543], ["O", "2i", 0.1838, 0.2797, 0.1169], ["O", "2i", 0.3436, 0.5183, 0.2657], ["N", "2i", 0.2583, 0.5031, 0.5202], ["N", "2i", 0.2741, 0.7336, 0.6953], ["N", "2i", 0.2827, 0.9025, 0.7129]], "relaxed_in": "r²SCAN+rVV10", "starting_structure": "a measured one from the Crystallography Open Database"}, "values": {"electron_mass_mₑ": 29, "electron_masses_by_direction_mₑ": {"at 11° from [1−11]": 16, "at 9° from [011]": 43, "at 18° from the normal to the bc plane": "over 50"}, "electron_density_of_states_mass_mₑ": 13, "effective_density_of_conduction_states_at_300_K_per_cm3": 1.2e+21, "conduction_bottom_at": "zone-boundary point k = (0.5, −0.5, 0)", "distance_to_the_next_conduction_band_eV": 0.04, "hole_mass_mₑ": 6.1, "hole_masses_by_direction_mₑ": {"at 15° from [110]": 2.8, "at 22° from a": 9.4, "at 4° from the normal to the ab plane": 32}, "hole_density_of_states_mass_mₑ": 5.7, "effective_density_of_valence_states_at_300_K_per_cm3": 3.4e+20, "valence_top_at": "zone-boundary point k = (0.5, 0, 0)", "distance_to_the_next_valence_band_eV": 0.11}, "ground_state": {"method": "r²SCAN+rVV10", "program": "dft", "energy_above_hull_meV_per_atom": 184, "magnetic_order": "none"}, "notes_on_the_results": {"notes": ["Electrons, whose edge lies at the zone-boundary point k = (0.5, −0.5, 0): 16.3 mₑ at 11° from [1−11], 43.2 at 9° from [011] and 56 at 18° from the normal to the bc plane, with a harmonic mean of 29.3. Their density-of-states mass, with all bands and valleys, is 13.3 mₑ. At the edge's own wavevector, the next band lies 0.25 eV higher. Among the states within 0.1 eV of the edge, that vertical distance falls to about 0.04 eV.", "The remaining notes are on the crystal's structure and ground state.", "Its volume ends 5% smaller than in the measured structure from which it began. The calculation leaves out thermal and zero-point expansion."], "on_the_method": {"known_error": "We have no test on crystals of molecules or on bands as narrow as its electrons' and holes', whose masses depend strongly on the functional, and whose real carriers often hop as small polarons."}}, "run_times": {"this_property": ["r²SCAN+rVV10 single point with band energies, 5 runs (66 atoms, 24 k-points): from 23 s (bands at 33 k-points) to 82 s (bands at 302 k-points) on 16 vCPUs (Intel Xeon), summing to 4.0 min.", "BoltzTraP2, band interpolation and Boltzmann transport (66 atoms, 4 bands, 347 irreducible k-points): 4 s on 4 vCPUs (AMD EPYC).", "Together these used 65 vCPU-minutes."]}}